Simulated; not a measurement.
{"formula": "CsSc(SeO3)2", "space_group": "Pnma", "property": "an insulator's quasiparticle gap, as photoemission measures it", "method": {"name": "G₀W₀, starting from the crystal as relaxed in r²SCAN", "program": "dft", "settings": {"start": "r²SCAN"}, "as_run": ["G₀W₀ from r²SCAN, by the DFT code, on the structure that r²SCAN relaxed in the DFT code, with the screening's full dependence on frequency and without spin–orbit coupling or phonons."], "by_quantity": ["band gap, least direct gap: G₀W₀ from r²SCAN"], "in_general": "One step of many-body perturbation theory corrects a starting functional's band edges for screened exchange and correlation. Excitons, phonons and spin–orbit coupling, which usually lower absorption edges, are left out. Started from r²SCAN it averaged 0.1 eV above 24 simple solids' measured gaps, and started from HSE06 0.3, scattering by 0.2. From r²SCAN, shallow filled d levels left gaps too narrow, by 1.4 eV in CuCl and 0.5 in ZnO, probably partly because our basis is incomplete. The DFT code calculates the quasiparticle levels. Our own scripts extrapolate them in plane waves and k-points, interpolate the corrections onto the crystal's denser bands, and for heavy atoms may estimate spin–orbit coupling from its effect in r²SCAN."}, "notes": ["G₀W₀ from r²SCAN, by the DFT code, on the structure that r²SCAN relaxed in the DFT code, with the screening's full dependence on frequency and without spin–orbit coupling or phonons."], "caution": "Some of these results are doubtful; see the notes after them.", "values": {"band_gap_by_G₀W₀_from_r²SCAN_in_eV": 7.19, "least_direct_gap_by_G₀W₀_from_r²SCAN_in_eV": 7.22, "excess_of_the_least_direct_gap_over_the_band_gap_by_G₀W₀_from_r²SCAN_in_eV": 0.03}, "structure": {"cell": {"a": 17.629, "b": 5.629, "c": 7.015}, "sites": [["Cs", "4c", 0.1064, 0.25, 0.1299], ["Sc", "4c", 0.3705, 0.25, 0.1465], ["Se", "4c", 0.0314, 0.25, 0.6091], ["Se", "4c", 0.2505, 0.25, 0.5844], ["O", "4c", 0.315, 0.25, 0.405], ["O", "4c", 0.4348, 0.25, 0.8848], ["O", "8d", 0.0524, 0.0139, 0.7518], ["O", "8d", 0.1953, 0.0164, 0.5209]], "relaxed_in": "r²SCAN", "starting_structure": "a measured one from the Crystallography Open Database"}, "notes_on_the_results": {"notes": ["Band gap by G₀W₀: 7.19 eV, indirect, from a point near k = (0, 0.25, 0.27) to the zone-boundary point k = (0, 0.5, 0.5). The least direct gap is 7.22 eV, at the zone-boundary point k = (0, 0.5, 0.5). Other k-points, in another valley or along a flat band, lie so near an edge in energy that whether the gap is direct is too close to tell. Taken at face value, the valence band is 0.01 eV lower at a point near k = (0.08, 0.46, 0.37) than at a point near k = (0, 0.25, 0.27), and the conduction band is 0.05 eV higher at Γ than at the zone-boundary point k = (0, 0.5, 0.5). Here k is in the reciprocal axes of the conventional cell.", "In r²SCAN, G₀W₀'s two edge states lie 4.76 eV apart. With bare exact exchange in place of r²SCAN's exchange and correlation they would lie 14.8 eV apart, so screening takes back 7.6 eV. The quasiparticles' weights Z are 0.78 at the top and 0.81 at the bottom.", "Convergence: 12 k-points, with the screening and the empty bands cut off at 100 eV, give an unconverged 6.93 eV. Extrapolating the mesh, from 6 and 12 points, changes that by −0.01 eV. Extrapolating the basis, by runs with harder PAW files and cutoffs of up to 260 eV on a coarser mesh, and by a remainder that is fitted to higher cutoffs in small cells, changes it by +0.28 eV. An edge lies between the mesh's points, where the correction is interpolated. The numerical error is about ±0.08 eV, mostly from the basis.", "Spin–orbit coupling changes r²SCAN's gap by under 0.02 eV."], "on_the_method": {"caveats": ["An edge lies between the mesh's points, where the correction is interpolated. The numerical error is about ±0.08 eV, mostly from the basis."], "uncertainty_of_the_calculation": {"band gap": "0.08 eV"}}}, "run_times": {"this_calculation": ["G₀W₀@r²SCAN quasiparticle energies with their ground state, 2 runs (40 atoms): 71 s (2 k-points, 1,877 bands, 105 eV screening cutoff) and 2.1 min (6 k-points, 1,757 bands, 100 eV screening cutoff) on 16 vCPUs.", "G₀W₀@r²SCAN quasiparticle energies with their ground state, 3 runs (40 atoms): from 75 s (12 k-points, 1,757 bands, 100 eV screening cutoff) to 3.4 min (2 k-points, 6,804 bands, 260 eV screening cutoff) on 60 vCPUs (AMD EPYC), summing to 6.9 min.", "G₀W₀@r²SCAN quasiparticle energies with their ground state (40 atoms, 2 k-points, 1,757 bands, 100 eV screening cutoff): 2.4 min on 4 vCPUs (Intel Xeon).", "r²SCAN single point with band energies (40 atoms, 16 k-points, bands at 5 k-points): 9 s on 16 vCPUs (AMD EPYC).", "r²SCAN single point with band energies (40 atoms, 16 k-points, bands at 3 k-points): 33 s on 4 vCPUs (Intel Xeon).", "r²SCAN+SOC single point with band energies (40 atoms, 16 k-points, with a search for the band edges over many further k-points): 1.8 min on 16 vCPUs (Intel Xeon).", "Together these used 8.5 vCPU-hours."]}}